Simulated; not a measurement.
{"material": "Zr₂Cu on β-Ga₂O₃(100)", "family": "contacts to zinc oxide and gallium oxide", "design": {"semiconductor": "beta-Ga2O3", "face": "(100)", "contact": "Zr2Cu"}, "name": "Zr₂Cu on β-Ga₂O₃(100)", "semiconductor": "beta-Ga2O3", "semiconductor_face": "(100)", "contact": "Zr2Cu", "contact_structure": "relaxed from COD 1524981", "contact_space_group": "I4/mmm", "spin": "none, so any magnetic order is left out", "terminating_element": null, "segregated_element": null, "method": "Periodic cells of alternating semiconductor and contact, each with two interfaces and its own orientation of the contact, which takes the strain. The learned potential PET-MAD chose each cell's endings and arrangement. The DFT code then relaxed all but the semiconductor's middle in r²SCAN (PAW, 480 eV). A barrier joins r²SCAN's Fermi level to the bulk's HSE06 band edges through the electrostatic potential in that middle. It and the interface energy are means of the cell's two interfaces. The interface energy is against the bulk semiconductor and the strained contact, whose strain energy is the learned potential's, at the chemical potentials given, and against the pure element for any added atoms. A relaxation has settled once its forces are under 0.12 eV/Å and the next step promises under 0.03 eV, or once they are under 0.35 eV/Å and two steps have gained under 0.03 eV.", "check_against_measurements": {"summary": "This method failed its comparison with measurements on such contacts. Against published electron barriers of 28 contacts on ZnO and β-Ga₂O₃, it was 0.57 eV off (root mean square), and 0.28 eV too low on average. The difference between two contacts was 0.75 eV off, which is worse than the 0.25 eV of predicting none, as it makes barriers vary with the metal far more than measured ones do. Compounds and interface energies are unchecked. That comparison came before the search was made to favour stoichiometric faces, and a rerun of most of its cases was still worse than predicting none. The calculated gaps of ZnO and β-Ga₂O₃ are only 2.50 and 4.19 eV, against a measured 3.35 (as quoted in Allen's thesis, University of Canterbury, 2008) and 4.88 (as quoted by Mock et al., Physical Review B 96, 245205, 2017), so hole barriers are probably too low. So these values are this method's, and aren't known to be a real contact's.", "properties": {}}, "notes": ["every interface is clean and at 0 K; the search lets the outer 3 to 4 Å of each crystal mix, which for a reactive metal can take up most or all of the contact, as that may be only 11 Å thick", "the search is short and can miss the lowest arrangement, and the barriers have no image lowering or band bending", "the k-mesh is shifted to leave out the zone's centre, so states at a band's very edge aren't sampled; a negative barrier means that the Fermi level lies in the band, and its size is rough"], "caution": "Some of these results are doubtful; see the notes after them.", "electron_barrier_eV": 0.01, "hole_barrier_eV": 4.17, "hse06_band_gap_eV": 4.19, "interface_energy_J_per_m2": -4.76, "values_are": "means over the cells", "cells_without_a_result": 0, "barrier_standard_error_eV": 0.27, "barrier_standard_error_is": "from the 0.27 eV by which such a contact's cells usually scatter", "chemical_potentials_against_the_elements_eV": {"Ga": -2.61, "O": -1.74, "Zr": -0.1, "Cu": -0.2}, "cells": [{"contact_face": "(101)", "contact_strains_percent": [-0.2, -5.6], "area_angstrom2": 70.6, "formula": "Cu16Ga70O114Zr35", "electron_barrier_eV": 0.01, "hole_barrier_eV": 4.17, "interface_energy_J_per_m2": -4.76, "rough_electron_barriers_at_the_semiconductors_upper_and_lower_faces_from_the_field_in_its_middle_eV": [0.1, -0.07], "k_mesh": [4, 2, 1], "largest_force_eV_per_angstrom": 0.064, "relaxation_settled": true, "thickest_mixed_layer_angstrom": 3.5, "contact_atoms": 51, "contact_atoms_over_3.6_angstrom_from_the_semiconductors": 16, "structure_from_the_learned_potential": {"lattice_angstrom": [[6.077, 0.0, 0.0], [0.0, 11.616, 0.0], [-0.055, 1.575, 41.557]], "species": ["Zr", "Zr", "Zr", "Zr", "Cu", "Ga", "Ga", "Cu", "Cu", "Ga", "Zr", "Zr", "Ga", "Cu", "O", "Zr", "Zr", "O", "O", "Zr", "Zr", "O", "Zr", "Zr", "O", "O", "O", "O", "O", "O", "O", "O", "O", "O", "O", "O", "O", "Ga", "Ga", "Ga", "Ga", "Ga", "Ga", "Ga", "Ga", "O", "O", "O", "O", "O", "O", "O", "O", "Ga", "Ga", "Ga", "Ga", "Ga", "Ga", "Ga", "Ga", "O", "O", "O", "O", "O", "O", "O", "O", "O", "O", "O", "O", "O", "O", "O", "O", "Ga", "Ga", "Ga", "Ga", "Ga", "Ga", "Ga", "Ga", "O", "O", "O", "O", "O", "O", "O", "O", "Ga", "Ga", "Ga", "Ga", "Ga", "Ga", "Ga", "Ga", "O", "O", "O", "O", "O", "O", "O", "O", "O", "O", "O", "O", "O", "O", "O", "O", "Ga", "Ga", "Ga", "Ga", "Ga", "Ga", "Ga", "Ga", "O", "O", "O", "O", "O", "O", "O", "O", "Ga", "Ga", "Ga", "Ga", "Ga", "Ga", "Ga", "Ga", "O", "O", "O", "O", "O", "O", "O", "O", "O", "O", "O", "O", "O", "O", "O", "O", "Ga", "Ga", "Ga", "Ga", "Ga", "Ga", "Ga", "Ga", "O", "O", "O", "O", "O", "O", "O", "O", "Ga", "Ga", "Ga", "Ga", "Ga", "Ga", "Ga", "O", "O", "O", "O", "O", "Ga", "O", "O", "O", "O", "O", "O", "O", "Zr", "Ga", "Zr", "Zr", "Zr", "O", "Ga", "Zr", "Cu", "O", "O", "O", "Cu", "O", "Zr", "Zr", "Zr", "Zr", "Cu", "Zr", "Cu", "Zr", "Cu", "Cu", "Cu", "Cu", "Zr", "Zr", "Zr", "Zr", "Zr", "Zr", "Zr", "Zr", "Cu", "Cu", "Cu", "Cu", "Zr", "Zr", "Zr", "Zr"], "cartesian_positions_angstrom": [[1.593, 10.492, -18.278], [3.676, 4.457, -18.044], [0.533, 4.638, -18.443], [4.692, 10.296, -17.668], [3.2, 8.192, -16.489], [1.895, 2.681, -16.572], [0.63, 8.786, -16.188], [2.107, 5.86, -16.263], [3.922, 1.244, -16.465], [5.586, 3.104, -16.117], [0.416, 0.353, -15.772], [5.353, 6.31, -15.797], [2.831, 10.651, -15.672], [3.593, 4.039, -15.428], [4.015, 7.338, -14.423], [1.452, 4.101, -13.748], [4.64, 9.204, -14.015], [0.113, 5.85, -13.674], [6.096, 0.165, -13.666], [1.755, 7.386, -13.64], [4.494, 1.596, -13.514], [3.387, 11.673, -12.928], [4.462, 4.944, -12.968], [1.666, 10.748, -12.979], [0.302, 8.899, -12.95], [5.854, 3.161, -12.882], [2.583, 5.668, -12.914], [3.108, 3.079, -12.842], [2.902, 8.96, -12.838], [4.584, 1.623, -11.101], [1.485, 1.546, -11.042], [4.581, 7.347, -11.101], [1.53, 7.426, -11.126], [4.627, 9.969, -11.003], [1.444, 4.183, -11.027], [4.513, 4.345, -10.955], [1.538, 10.141, -10.935], [2.949, 2.856, -10.85], [6.087, 2.87, -10.835], [0.01, 8.678, -10.869], [3.118, 8.69, -10.84], [4.574, -0.016, -10.116], [1.512, 5.815, -10.122], [4.55, 5.914, -9.898], [1.526, 0.089, -9.878], [3.11, 0.073, -9.009], [2.974, 5.885, -9.015], [6.028, 0.075, -8.994], [0.047, 5.879, -9.01], [3.014, 2.892, -8.95], [6.055, 2.898, -8.93], [0.022, 8.68, -8.949], [3.063, 8.688, -8.945], [4.533, 2.916, -7.872], [1.5, 2.934, -7.859], [1.538, 8.719, -7.878], [4.586, 8.74, -7.867], [3.059, 11.556, -7.035], [3.021, 5.751, -7.037], [6.074, 11.558, -7.033], [0.001, 5.751, -7.038], [1.532, 10.36, -7.076], [4.546, 4.554, -7.067], [1.51, 4.536, -7.0], [4.569, 10.338, -7.001], [1.522, 1.339, -6.921], [4.557, 7.146, -6.924], [4.552, 1.346, -6.894], [1.526, 7.152, -6.896], [-0.008, 5.956, -5.078], [0.009, 0.149, -5.076], [3.044, 5.958, -5.076], [3.033, 0.148, -5.077], [0.0, 8.578, -4.931], [0.0, 2.77, -4.931], [3.038, 8.578, -4.931], [3.038, 2.77, -4.931], [1.519, 7.369, -4.864], [1.519, 1.561, -4.864], [4.557, 7.369, -4.864], [4.557, 1.561, -4.864], [0.0, 4.38, -4.054], [0.0, 10.188, -4.054], [3.038, 4.38, -4.054], [3.038, 10.188, -4.054], [1.519, 4.423, -3.02], [1.519, 10.231, -3.02], [4.557, 4.423, -3.02], [4.557, 10.231, -3.02], [1.519, 7.234, -2.931], [1.519, 1.426, -2.931], [4.557, 7.234, -2.931], [4.557, 1.426, -2.931], [3.038, 7.276, -1.897], [3.038, 1.469, -1.897], [0.0, 7.276, -1.897], [0.0, 1.469, -1.897], [1.519, 4.288, -1.087], [1.519, 10.096, -1.087], [4.557, 4.288, -1.087], [4.557, 10.096, -1.087], [3.038, 3.079, -1.02], [3.038, 8.886, -1.02], [0.0, 3.079, -1.02], [0.0, 8.886, -1.02], [3.038, 5.69, -0.913], [3.038, 11.498, -0.913], [0.0, 5.69, -0.913], [0.0, 11.498, -0.913], [1.519, 4.504, 0.913], [1.519, 10.312, 0.913], [4.557, 4.504, 0.913], [4.557, 10.312, 0.913], [1.519, 7.116, 1.02], [1.519, 1.308, 1.02], [4.557, 7.116, 1.02], [4.557, 1.308, 1.02], [3.038, 5.907, 1.087], [3.038, 0.099, 1.087], [0.0, 5.907, 1.087], [0.0, 0.099, 1.087], [1.519, 2.918, 1.897], [1.519, 8.726, 1.897], [4.557, 2.918, 1.897], [4.557, 8.726, 1.897], [3.038, 2.961, 2.931], [3.038, 8.769, 2.931], [0.0, 2.961, 2.931], [0.0, 8.769, 2.931], [3.038, 5.772, 3.02], [3.038, 11.58, 3.02], [0.0, 5.772, 3.02], [0.0, 11.58, 3.02], [4.557, 5.814, 4.054], [4.557, 0.006, 4.054], [1.519, 5.814, 4.054], [1.519, 0.006, 4.054], [3.038, 2.826, 4.864], [3.038, 8.634, 4.864], [0.0, 2.826, 4.864], [0.0, 8.634, 4.864], [4.557, 1.616, 4.931], [4.557, 7.424, 4.931], [1.519, 1.616, 4.931], [1.519, 7.424, 4.931], [4.56, 4.237, 5.084], [4.553, 10.047, 5.077], [1.522, 4.238, 5.086], [1.522, 10.046, 5.077], [3.044, 3.034, 6.908], [0.002, 3.039, 6.921], [-0.01, 8.855, 6.887], [3.038, 8.854, 6.908], [6.065, 11.467, 7.016], [3.039, 11.436, 7.081], [3.043, 5.646, 7.046], [-0.003, 5.634, 7.048], [1.501, 10.256, 7.034], [4.562, 10.246, 7.044], [4.554, 4.427, 7.055], [1.525, 4.433, 7.05], [3.046, 1.46, 7.874], [0.012, 1.457, 7.88], [3.045, 7.272, 7.854], [-0.01, 7.27, 7.825], [4.568, 7.334, 8.93], [4.563, 1.478, 8.944], [1.534, 1.468, 8.947], [4.578, 10.1, 9.044], [4.543, 4.31, 9.048], [1.461, 10.134, 9.001], [1.548, 4.275, 9.016], [1.505, 7.338, 8.886], [3.008, 10.278, 9.936], [6.097, 4.261, 10.016], [3.03, 4.342, 10.071], [6.078, 10.071, 10.094], [4.622, 7.038, 10.782], [4.589, 1.437, 10.852], [1.536, 1.452, 10.868], [6.132, 5.88, 10.954], [3.052, 0.216, 10.926], [0.025, 2.676, 10.953], [2.855, 8.744, 11.06], [3.012, 6.003, 10.896], [1.504, 7.174, 10.762], [6.08, 0.024, 11.133], [6.116, 8.508, 11.162], [3.045, 2.88, 11.268], [4.402, 7.409, 12.652], [4.64, 1.422, 12.857], [1.544, 1.396, 12.919], [1.243, 10.034, 13.351], [2.992, 9.023, 13.093], [4.25, 6.035, 14.058], [0.04, 0.142, 13.404], [5.966, 8.418, 13.558], [3.115, 2.499, 13.514], [4.634, 10.198, 13.67], [1.787, 6.694, 14.45], [0.034, 4.14, 14.947], [3.87, 7.986, 15.528], [1.798, 3.137, 15.074], [4.329, 3.205, 15.12], [3.216, 0.859, 15.352], [1.608, 9.091, 15.626], [5.923, 0.663, 15.38], [4.269, 10.624, 15.967], [3.02, 4.695, 16.139], [-0.154, 6.638, 16.533], [1.552, 1.405, 16.501], [1.753, 10.504, 17.517], [4.574, 1.902, 16.791], [5.877, 9.035, 17.512], [2.647, 7.952, 17.73], [3.244, 11.971, 18.578], [1.652, 5.742, 18.554], [-0.258, 11.652, 18.473], [4.152, 5.853, 18.555], [2.988, 3.513, 19.01], [1.345, 9.705, 19.992], [-0.037, 3.823, 18.416], [4.319, 9.671, 19.533], [2.851, 6.936, 20.782], [1.422, 1.404, 20.2], [-0.156, 7.067, 20.098], [4.589, 1.576, 20.473], [3.217, 11.115, 21.51], [1.147, 4.597, 20.816], [-0.279, 11.1, 21.495], [4.676, 4.665, 20.94], [2.865, 3.134, 22.442], [1.674, 8.872, 22.995], [-0.156, 3.099, 22.863], [4.714, 8.823, 22.653]]}, "structure_relaxed_in_r2scan": {"lattice_angstrom": [[6.077, 0.0, 0.0], [0.0, 11.616, 0.0], [-0.079, 1.699, 41.595]], "species": ["Zr", "Zr", "Zr", "Zr", "Cu", "Ga", "Ga", "Cu", "Cu", "Ga", "Zr", "Zr", "Ga", "Cu", "O", "Zr", "Zr", "O", "O", "Zr", "Zr", "O", "Zr", "Zr", "O", "O", "O", "O", "O", "O", "O", "O", "O", "O", "O", "O", "O", "Ga", "Ga", "Ga", "Ga", "Ga", "Ga", "Ga", "Ga", "O", "O", "O", "O", "O", "O", "O", "O", "Ga", "Ga", "Ga", "Ga", "Ga", "Ga", "Ga", "Ga", "O", "O", "O", "O", "O", "O", "O", "O", "O", "O", "O", "O", "O", "O", "O", "O", "Ga", "Ga", "Ga", "Ga", "Ga", "Ga", "Ga", "Ga", "O", "O", "O", "O", "O", "O", "O", "O", "Ga", "Ga", "Ga", "Ga", "Ga", "Ga", "Ga", "Ga", "O", "O", "O", "O", "O", "O", "O", "O", "O", "O", "O", "O", "O", "O", "O", "O", "Ga", "Ga", "Ga", "Ga", "Ga", "Ga", "Ga", "Ga", "O", "O", "O", "O", "O", "O", "O", "O", "Ga", "Ga", "Ga", "Ga", "Ga", "Ga", "Ga", "Ga", "O", "O", "O", "O", "O", "O", "O", "O", "O", "O", "O", "O", "O", "O", "O", "O", "Ga", "Ga", "Ga", "Ga", "Ga", "Ga", "Ga", "Ga", "O", "O", "O", "O", "O", "O", "O", "O", "Ga", "Ga", "Ga", "Ga", "Ga", "Ga", "Ga", "O", "O", "O", "O", "O", "Ga", "O", "O", "O", "O", "O", "O", "O", "Zr", "Ga", "Zr", "Zr", "Zr", "O", "Ga", "Zr", "Cu", "O", "O", "O", "Cu", "O", "Zr", "Zr", "Zr", "Zr", "Cu", "Zr", "Cu", "Zr", "Cu", "Cu", "Cu", "Cu", "Zr", "Zr", "Zr", "Zr", "Zr", "Zr", "Zr", "Zr", "Cu", "Cu", "Cu", "Cu", "Zr", "Zr", "Zr", "Zr"], "cartesian_positions_angstrom": [[1.638, 10.347, -18.309], [3.608, 4.349, -18.118], [0.464, 4.429, -18.351], [4.727, 10.081, -17.672], [3.149, 8.068, -16.601], [1.915, 2.528, -16.533], [0.63, 8.576, -16.243], [2.091, 5.698, -16.305], [3.829, 0.908, -16.497], [5.49, 2.808, -16.22], [0.424, 0.176, -15.748], [5.277, 6.114, -15.826], [2.786, 10.369, -15.659], [3.617, 3.886, -15.407], [4.053, 7.003, -14.228], [1.437, 4.019, -13.826], [4.693, 8.912, -14.145], [0.117, 5.729, -13.754], [6.11, 0.118, -13.642], [1.722, 7.341, -13.731], [4.504, 1.611, -13.526], [3.235, 11.858, -12.824], [4.395, 5.02, -12.986], [1.727, 10.692, -13.039], [0.285, 8.796, -12.929], [5.872, 3.12, -12.851], [2.461, 5.584, -12.946], [3.101, 3.092, -12.766], [2.958, 8.884, -12.828], [4.586, 1.635, -11.018], [1.46, 1.596, -10.919], [4.598, 7.34, -11.043], [1.543, 7.417, -11.03], [4.622, 9.966, -10.921], [1.442, 4.191, -10.882], [4.529, 4.361, -10.944], [1.53, 10.116, -10.942], [2.941, 2.862, -10.841], [6.072, 2.9, -10.822], [0.023, 8.686, -10.889], [3.127, 8.674, -10.866], [4.564, -0.004, -10.092], [1.514, 5.826, -10.052], [4.56, 5.896, -9.881], [1.515, 0.067, -9.905], [3.085, 0.051, -8.981], [2.999, 5.875, -8.953], [6.034, 0.047, -8.961], [0.035, 5.879, -8.94], [3.025, 2.905, -8.902], [6.036, 2.913, -8.875], [0.03, 8.682, -8.922], [3.064, 8.689, -8.923], [4.528, 2.922, -7.84], [1.496, 2.938, -7.865], [1.543, 8.719, -7.88], [4.587, 8.743, -7.878], [3.054, 11.547, -7.04], [3.024, 5.746, -7.021], [6.075, 11.545, -7.036], [0.002, 5.741, -7.019], [1.532, 10.34, -7.01], [4.544, 4.542, -6.972], [1.514, 4.525, -6.943], [4.565, 10.327, -6.956], [1.518, 1.341, -6.884], [4.561, 7.156, -6.877], [4.547, 1.338, -6.856], [1.527, 7.154, -6.858], [-0.003, 5.967, -5.036], [0.006, 0.156, -5.044], [3.041, 5.968, -5.034], [3.033, 0.156, -5.042], [0.0, 8.578, -4.931], [0.0, 2.77, -4.931], [3.038, 8.578, -4.931], [3.038, 2.77, -4.931], [1.519, 7.369, -4.864], [1.519, 1.561, -4.864], [4.557, 7.369, -4.864], [4.557, 1.561, -4.864], [0.0, 4.38, -4.054], [0.0, 10.188, -4.054], [3.038, 4.38, -4.054], [3.038, 10.188, -4.054], [1.519, 4.423, -3.02], [1.519, 10.231, -3.02], [4.557, 4.423, -3.02], [4.557, 10.231, -3.02], [1.519, 7.234, -2.931], [1.519, 1.426, -2.931], [4.557, 7.234, -2.931], [4.557, 1.426, -2.931], [3.038, 7.276, -1.897], [3.038, 1.469, -1.897], [0.0, 7.276, -1.897], [0.0, 1.469, -1.897], [1.519, 4.288, -1.087], [1.519, 10.096, -1.087], [4.557, 4.288, -1.087], [4.557, 10.096, -1.087], [3.038, 3.079, -1.02], [3.038, 8.886, -1.02], [0.0, 3.079, -1.02], [0.0, 8.886, -1.02], [3.038, 5.69, -0.913], [3.038, 11.498, -0.913], [0.0, 5.69, -0.913], [0.0, 11.498, -0.913], [1.519, 4.504, 0.913], [1.519, 10.312, 0.913], [4.557, 4.504, 0.913], [4.557, 10.312, 0.913], [1.519, 7.116, 1.02], [1.519, 1.308, 1.02], [4.557, 7.116, 1.02], [4.557, 1.308, 1.02], [3.038, 5.907, 1.087], [3.038, 0.099, 1.087], [0.0, 5.907, 1.087], [0.0, 0.099, 1.087], [1.519, 2.918, 1.897], [1.519, 8.726, 1.897], [4.557, 2.918, 1.897], [4.557, 8.726, 1.897], [3.038, 2.961, 2.931], [3.038, 8.769, 2.931], [0.0, 2.961, 2.931], [0.0, 8.769, 2.931], [3.038, 5.772, 3.02], [3.038, 11.58, 3.02], [0.0, 5.772, 3.02], [0.0, 11.58, 3.02], [4.557, 5.814, 4.054], [4.557, 0.006, 4.054], [1.519, 5.814, 4.054], [1.519, 0.006, 4.054], [3.038, 2.826, 4.864], [3.038, 8.634, 4.864], [0.0, 2.826, 4.864], [0.0, 8.634, 4.864], [4.557, 1.616, 4.931], [4.557, 7.424, 4.931], [1.519, 1.616, 4.931], [1.519, 7.424, 4.931], [4.558, 4.23, 5.041], [4.553, 10.036, 5.037], [1.52, 4.228, 5.039], [1.52, 10.036, 5.036], [3.044, 3.038, 6.864], [0.002, 3.044, 6.868], [-0.003, 8.856, 6.856], [3.034, 8.856, 6.87], [6.072, 11.478, 6.947], [3.04, 11.456, 6.986], [3.037, 5.665, 6.967], [0.002, 5.656, 6.972], [1.508, 10.266, 7.029], [4.564, 10.259, 7.039], [4.555, 4.447, 7.042], [1.524, 4.444, 7.036], [3.046, 1.457, 7.861], [0.01, 1.458, 7.861], [3.021, 7.269, 7.855], [0.005, 7.27, 7.836], [4.558, 7.335, 8.869], [4.567, 1.469, 8.893], [1.528, 1.461, 8.895], [4.577, 10.124, 8.984], [4.55, 4.323, 8.972], [1.475, 10.146, 8.961], [1.538, 4.298, 8.954], [1.505, 7.339, 8.895], [3.017, 10.261, 9.937], [6.091, 4.292, 9.981], [3.035, 4.326, 10.022], [6.076, 10.12, 10.059], [4.587, 7.098, 10.75], [4.566, 1.485, 10.848], [1.55, 1.489, 10.858], [6.099, 5.912, 10.877], [3.049, 0.204, 10.887], [0.025, 2.702, 10.884], [2.947, 8.722, 11.017], [3.012, 5.989, 10.819], [1.502, 7.184, 10.838], [6.081, 0.059, 11.079], [6.071, 8.55, 11.08], [3.053, 2.804, 11.074], [4.412, 7.379, 12.616], [4.672, 1.431, 12.824], [1.507, 1.405, 12.867], [1.262, 10.029, 13.315], [2.998, 8.974, 13.131], [4.273, 6.04, 14.05], [0.043, 0.115, 13.432], [5.99, 8.392, 13.52], [3.108, 2.054, 13.858], [4.635, 10.197, 13.632], [1.782, 6.655, 14.525], [0.041, 4.142, 14.915], [3.852, 7.953, 15.473], [1.808, 3.168, 15.122], [4.395, 3.143, 15.185], [3.131, 0.736, 15.375], [1.564, 8.99, 15.613], [5.907, 0.631, 15.38], [4.349, 10.546, 16.002], [3.121, 4.67, 16.157], [-0.178, 6.685, 16.579], [1.56, 1.685, 16.818], [1.772, 10.525, 17.412], [4.619, 1.834, 16.87], [5.938, 9.06, 17.547], [2.676, 7.941, 17.722], [3.24, 11.918, 18.635], [1.659, 5.719, 18.508], [-0.225, 11.636, 18.537], [4.193, 5.849, 18.562], [3.036, 3.505, 19.024], [1.386, 9.714, 19.923], [-0.032, 3.792, 18.573], [4.342, 9.592, 19.528], [2.89, 6.936, 20.736], [1.425, 1.422, 20.272], [-0.122, 7.085, 20.179], [4.569, 1.497, 20.571], [3.259, 10.993, 21.555], [1.187, 4.613, 20.88], [-0.259, 11.02, 21.503], [4.673, 4.681, 20.978], [2.855, 3.138, 22.481], [1.675, 8.749, 22.93], [-0.187, 3.043, 22.849], [4.715, 8.776, 22.651]]}}], "notes_on_the_results": {"known_limit": "This design's search didn't favour stoichiometric faces.", "notes": ["in cell 1 one or more of the contact's atoms have at least four O neighbours, as in their oxide, which the mixed layer's thickness can miss; the barrier is that of this reacted interface", "in cell 1 the two interfaces together hold much more O than the semiconductor's formula gives, as the search could add and remove atoms; a real contact with less O to draw on could have another barrier", "the chemical potentials given are in the middle of the range that the two crystals allow; the search could add or remove atoms at those, as if from a reservoir, and the interface energy includes what that gained; had the two crystals been their only source, with pure elements left over, the same cells would give about −2.9 J/m², or less if those elements reacted in turn", "at electron barriers under 0.31 eV the Fermi level is inside r²SCAN's own conduction band, whose electrons may hold the barrier up", "in its cell the two crystals have mixed, so the interface isn't abrupt: the barrier there is that of the mixed layer found, and not of the contact's own crystal and face, and the interface energy includes the heat of that reaction, as far as this thin cell and short search let it go", "the valence edge is the highest level on the k-mesh, without spin–orbit coupling, so the gap and the hole barrier may be a little over this method's converged values"]}, "run_times": ["structure search with the learned potential PET-MAD, 3 runs (231 to 235 atoms): 889 to 965 s each on 16 vCPUs (AMD EPYC, Intel Xeon).", "r²SCAN relaxation (235 atoms): 1,217 s on 16 vCPUs (AMD EPYC).", "r²SCAN single point (235 atoms): 1,561 s on 16 vCPUs (Intel Xeon)."]}